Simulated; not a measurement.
{"material": "Si₀.₀₃₁₂₅Ge₀.₉₆₈₇₅/AlAs₀.₈₇₅Sb₀.₁₂₅ on GaAs(110)", "family": "junctions between semiconductors of different families", "design": {"substrate": "GaAs", "face": "110", "first": "Si0.03125Ge0.96875", "second": "AlAs0.875Sb0.125"}, "junction": "Si₀.₀₃₁₂₅Ge₀.₉₆₈₇₅/AlAs₀.₈₇₅Sb₀.₁₂₅ on GaAs(110)", "substrate": "GaAs", "face": "110", "method": "VASP. Each layer is strained to the substrate's lattice and relaxed in r²SCAN+rVV10. Its band edges are HSE06's, plus the shift that spin–orbit coupling gives the valence edge in r²SCAN. A superlattice of the two, relaxed in r²SCAN, lines them up. An alloy's conduction edge is the centre of its lowest unfolded valley. Its valence edge comes from the centre of its cell's three top levels, split again by the standard three-band formula, with its parents' calculated splitting under this strain and the cell's own strength of spin–orbit coupling.", "check_against_measurements": {"summary": "Against 14 measured junctions between families, the barrier for holes missed by 0.38 eV on average and by up to 0.75. Ten have germanium or its tin alloy as one side, six of them from one laboratory, and all ten steps came out too large in size. Only two join a III–V to a II–VI, and both came out about 0.2 eV too small. The other two, with silicon and copper chloride, came out 0.6 eV too small, and silicon-rich layers were left out of these rules after that was seen. Ten were measured on (001), where the offset depends on the interface's make-up, and all were calculated on (110). Barriers for electrons missed by 0.34 on average, their changes were no better than predicting none, and the gaps weren't scored.", "properties": {"barrier for holes": {"bar": "missed, with values 0.38 eV off on average against a bar of 0.34, though its error in a change is 0.17 where predicting no change has 0.49", "least_change_taken_as_resolved": "0.65 eV"}}, "failed": {"barrier for electrons": "an error in a change of 0.34 eV, against a bar of 0.17 and 0.33 for predicting no change"}}, "limits": "The atoms are at rest and the interfaces abrupt. Each layer is taken as coherent and uniform, whether or not it could be grown so. This method's gaps are mostly too small, by up to about 0.3 eV in cubic III–V compounds, 0.5 in cubic II–VI ones and 0.9 in ZnO, so it can close a narrow gap that is really open. Real interfaces between families mix and dope each other, which is left out. Against the centre of the top levels in cells of 256 atoms, in r²SCAN without spin–orbit coupling, an alloy's valence edge was mostly within 0.04 eV, but up to 0.12 too low in alloys of very unlike anions, whose highest, partly localised level lay up to 0.18 above it. The small cell also mixes the valleys, so the conduction edge can lie 0.3 eV above the cell's lowest level, and is then uncertain by about 0.1.", "definition": "A barrier is the step in energy that a carrier meets in passing from the first layer into the second, as the mean of the superlattice's two interfaces. For electrons it is the second layer's conduction edge less the first's, and for holes the first layer's valence edge less the second's.", "barriers_eV": {"HSE06": {"electrons": -0.063, "holes": 0.958}, "HSE06 with spin–orbit coupling": {"electrons": -0.063, "holes": 0.942}}, "alignment_as_calculated": "of type II, with electrons in the second layer and holes in the first, whose edges lie 0.66 eV apart, though its smaller barrier is near enough to zero for the method's error to change the type", "first_layer": {"material": "Si0.03125Ge0.96875", "cell": "one special quasirandom structure of 32 atoms", "unstrained_a_by_Vegards_law_A": 5.643, "mean_strain_in_plane_percent": 0.14, "strain_along_growth_axis_percent": -0.04, "mean_tensile_stress_in_plane_GPa": 0.2, "mean_bond_lengths_A": {"Ge–Ge": 2.448, "Si–Ge": 2.409}, "band_gap_eV": {"HSE06": 0.808, "HSE06 with spin–orbit coupling": 0.72}, "HSE06_valleys_above_conduction_edge_eV": {"L": [0.0, 0.0, 0.02, 0.02], "Γ": [0.15], "Δ": [0.23, 0.23, 0.23], "X": [0.4, 0.4, 0.39]}, "splitting_of_top_two_valence_bands_from_its_parents_under_this_strain_eV": 0.011, "small_cells_own_highest_level_above_the_valence_edge_eV": 0.0, "structure_before_relaxing": {"cell_A": [[7.992, 0.0, 0.0], [0.0, 11.302, 0.0], [0.0, 0.0, 7.974]], "symbols": ["Si", "Ge", "Ge", "Ge", "Ge", "Ge", "Ge", "Ge", "Ge", "Ge", "Ge", "Ge", "Ge", "Ge", "Ge", "Ge", "Ge", "Ge", "Ge", "Ge", "Ge", "Ge", "Ge", "Ge", "Ge", "Ge", "Ge", "Ge", "Ge", "Ge", "Ge", "Ge"], "positions_A": [[0.0, 0.0, 0.997], [0.0, 1.413, 2.99], [1.998, 2.826, 2.99], [1.998, 4.238, 0.997], [0.0, 0.0, 4.984], [0.0, 1.413, 6.977], [1.998, 2.826, 6.977], [1.998, 4.238, 4.984], [0.0, 5.651, 0.997], [0.0, 7.064, 2.99], [1.998, 8.476, 2.99], [1.998, 9.889, 0.997], [0.0, 5.651, 4.984], [0.0, 7.064, 6.977], [1.998, 8.476, 6.977], [1.998, 9.889, 4.984], [3.996, 0.0, 0.997], [3.996, 1.413, 2.99], [5.994, 2.826, 2.99], [5.994, 4.238, 0.997], [3.996, 0.0, 4.984], [3.996, 1.413, 6.977], [5.994, 2.826, 6.977], [5.994, 4.238, 4.984], [3.996, 5.651, 0.997], [3.996, 7.064, 2.99], [5.994, 8.476, 2.99], [5.994, 9.889, 0.997], [3.996, 5.651, 4.984], [3.996, 7.064, 6.977], [5.994, 8.476, 6.977], [5.994, 9.889, 4.984]]}, "structure_after_relaxing": {"cell_A": [[7.992, 0.0, 0.0], [0.0, 11.302, 0.0], [0.0, 0.0, 7.977]], "symbols": ["Si", "Ge", "Ge", "Ge", "Ge", "Ge", "Ge", "Ge", "Ge", "Ge", "Ge", "Ge", "Ge", "Ge", "Ge", "Ge", "Ge", "Ge", "Ge", "Ge", "Ge", "Ge", "Ge", "Ge", "Ge", "Ge", "Ge", "Ge", "Ge", "Ge", "Ge", "Ge"], "positions_A": [[-0.0, -0.001, 0.997], [-0.0, 1.39, 2.964], [1.993, 2.818, 2.987], [1.998, 4.239, 0.997], [0.0, -0.001, 4.986], [-0.0, 1.39, 7.008], [1.993, 2.818, 6.984], [1.993, 4.232, 4.986], [0.0, 5.65, 0.997], [-0.0, 7.065, 2.992], [1.993, 8.483, 2.987], [1.97, 9.913, 0.997], [-0.0, 5.65, 4.986], [0.0, 7.065, 6.98], [1.993, 8.483, 6.985], [1.997, 9.89, 4.986], [3.996, -0.001, 0.997], [3.996, 1.414, 2.991], [5.999, 2.818, 2.987], [5.994, 4.239, 0.997], [3.996, -0.0, 4.986], [3.996, 1.414, 6.981], [5.999, 2.818, 6.984], [5.999, 4.232, 4.986], [3.996, 5.651, 0.997], [3.996, 7.071, 2.988], [5.998, 8.483, 2.987], [6.021, 9.913, 0.997], [3.996, 5.65, 4.986], [3.996, 7.071, 6.984], [5.998, 8.483, 6.985], [5.994, 9.89, 4.986]]}}, "second_layer": {"material": "AlAs0.875Sb0.125", "cell": "one special quasirandom structure of 32 atoms", "unstrained_a_by_Vegards_law_A": 5.728, "mean_strain_in_plane_percent": -1.34, "strain_along_growth_axis_percent": 0.89, "mean_tensile_stress_in_plane_GPa": -2.1, "mean_bond_lengths_A": {"Al–As": 2.449, "Al–Sb": 2.589}, "band_gap_eV": {"HSE06": 1.703, "HSE06 with spin–orbit coupling": 1.599}, "HSE06_valleys_above_conduction_edge_eV": {"X": [0.11, 0.07, 0.0], "Δ": [0.23, 0.23, 0.14], "L": [0.99, 0.97, 0.76, 0.75], "Γ": [0.89]}, "splitting_of_top_two_valence_bands_from_its_parents_under_this_strain_eV": 0.104, "small_cells_own_highest_level_above_the_valence_edge_eV": 0.016, "structure_before_relaxing": {"cell_A": [[7.992, 0.0, 0.0], [0.0, 11.302, 0.0], [0.0, 0.0, 8.167]], "symbols": ["Al", "As", "Al", "As", "Al", "As", "Al", "As", "Al", "As", "Al", "As", "Al", "As", "Al", "As", "Al", "As", "Al", "As", "Al", "Sb", "Al", "As", "Al", "As", "Al", "As", "Al", "As", "Al", "Sb"], "positions_A": [[0.0, 0.0, 1.021], [0.0, 1.413, 3.062], [1.998, 2.826, 3.062], [1.998, 4.238, 1.021], [0.0, 0.0, 5.104], [0.0, 1.413, 7.146], [1.998, 2.826, 7.146], [1.998, 4.238, 5.104], [0.0, 5.651, 1.021], [0.0, 7.064, 3.062], [1.998, 8.476, 3.062], [1.998, 9.889, 1.021], [0.0, 5.651, 5.104], [0.0, 7.064, 7.146], [1.998, 8.476, 7.146], [1.998, 9.889, 5.104], [3.996, 0.0, 1.021], [3.996, 1.413, 3.062], [5.994, 2.826, 3.062], [5.994, 4.238, 1.021], [3.996, 0.0, 5.104], [3.996, 1.413, 7.146], [5.994, 2.826, 7.146], [5.994, 4.238, 5.104], [3.996, 5.651, 1.021], [3.996, 7.064, 3.062], [5.994, 8.476, 3.062], [5.994, 9.889, 1.021], [3.996, 5.651, 5.104], [3.996, 7.064, 7.146], [5.994, 8.476, 7.146], [5.994, 9.889, 5.104]]}, "structure_after_relaxing": {"cell_A": [[7.992, 0.0, 0.0], [0.0, 11.302, 0.0], [0.0, 0.0, 8.173]], "symbols": ["Al", "As", "Al", "As", "Al", "As", "Al", "As", "Al", "As", "Al", "As", "Al", "As", "Al", "As", "Al", "As", "Al", "As", "Al", "Sb", "Al", "As", "Al", "As", "Al", "As", "Al", "As", "Al", "Sb"], "positions_A": [[0.009, 0.009, 1.029], [0.015, 1.432, 3.047], [1.991, 2.862, 3.049], [1.984, 4.256, 1.04], [0.094, 0.096, 5.107], [0.019, 1.428, 7.173], [1.906, 2.946, 7.163], [1.984, 4.26, 5.088], [0.015, 5.661, 1.036], [0.02, 7.023, 3.05], [1.982, 8.458, 3.059], [1.979, 9.85, 1.038], [0.001, 5.682, 5.094], [0.019, 7.027, 7.167], [1.998, 8.48, 7.158], [1.969, 9.842, 5.092], [3.993, -0.077, 1.118], [3.981, 1.443, 3.036], [6.002, 2.841, 3.064], [6.009, 4.257, 1.04], [3.888, 0.011, 4.998], [3.986, 1.424, 7.167], [6.093, 2.924, 7.15], [6.01, 4.259, 5.089], [3.981, 5.638, 1.022], [3.975, 7.024, 3.05], [6.007, 8.376, 2.971], [6.017, 9.857, 1.041], [3.997, 5.66, 5.109], [3.976, 7.025, 7.168], [5.992, 8.399, 7.252], [6.009, 9.853, 5.097]]}}, "superlattice_before_relaxing": {"cell_A": [[7.992, 0.0, 0.0], [0.0, 11.302, 0.0], [0.0, 0.0, 32.3]], "symbols": ["Si", "Ge", "Ge", "Ge", "Ge", "Ge", "Ge", "Ge", "Ge", "Ge", "Ge", "Ge", "Ge", "Ge", "Ge", "Ge", "Ge", "Ge", "Ge", "Ge", "Ge", "Ge", "Ge", "Ge", "Ge", "Ge", "Ge", "Ge", "Ge", "Ge", "Ge", "Ge", "Si", "Ge", "Ge", "Ge", "Ge", "Ge", "Ge", "Ge", "Ge", "Ge", "Ge", "Ge", "Ge", "Ge", "Ge", "Ge", "Ge", "Ge", "Ge", "Ge", "Ge", "Ge", "Ge", "Ge", "Ge", "Ge", "Ge", "Ge", "Ge", "Ge", "Ge", "Ge", "Al", "As", "Al", "As", "Al", "As", "Al", "As", "Al", "As", "Al", "As", "Al", "As", "Al", "As", "Al", "As", "Al", "As", "Al", "Sb", "Al", "As", "Al", "As", "Al", "As", "Al", "As", "Al", "Sb", "Al", "As", "Al", "As", "Al", "As", "Al", "As", "Al", "As", "Al", "As", "Al", "As", "Al", "As", "Al", "As", "Al", "As", "Al", "Sb", "Al", "As", "Al", "As", "Al", "As", "Al", "As", "Al", "Sb"], "positions_A": [[7.992, 11.301, 0.997], [-0.0, 1.39, 2.964], [1.993, 2.818, 2.987], [1.998, 4.239, 0.997], [0.0, 11.301, 4.986], [7.992, 1.39, 7.008], [1.993, 2.818, 6.984], [1.993, 4.232, 4.986], [0.0, 5.65, 0.997], [7.992, 7.065, 2.992], [1.993, 8.483, 2.987], [1.97, 9.913, 0.997], [7.992, 5.65, 4.986], [0.0, 7.065, 6.98], [1.993, 8.483, 6.985], [1.997, 9.89, 4.986], [3.996, 11.301, 0.997], [3.996, 1.414, 2.991], [5.999, 2.818, 2.987], [5.994, 4.239, 0.997], [3.996, 11.302, 4.986], [3.996, 1.414, 6.981], [5.999, 2.818, 6.984], [5.999, 4.232, 4.986], [3.996, 5.651, 0.997], [3.996, 7.071, 2.988], [5.998, 8.483, 2.987], [6.021, 9.913, 0.997], [3.996, 5.65, 4.986], [3.996, 7.071, 6.984], [5.998, 8.483, 6.985], [5.994, 9.89, 4.986], [7.992, 11.301, 8.975], [-0.0, 1.39, 10.941], [1.993, 2.818, 10.965], [1.998, 4.239, 8.975], [0.0, 11.301, 12.963], [7.992, 1.39, 14.985], [1.993, 2.818, 14.962], [1.993, 4.232, 12.963], [0.0, 5.65, 8.975], [7.992, 7.065, 10.969], [1.993, 8.483, 10.965], [1.97, 9.913, 8.975], [7.992, 5.65, 12.963], [0.0, 7.065, 14.957], [1.993, 8.483, 14.962], [1.997, 9.89, 12.963], [3.996, 11.301, 8.975], [3.996, 1.414, 10.968], [5.999, 2.818, 10.965], [5.994, 4.239, 8.975], [3.996, 11.302, 12.963], [3.996, 1.414, 14.958], [5.999, 2.818, 14.962], [5.999, 4.232, 12.963], [3.996, 5.651, 8.975], [3.996, 7.071, 10.965], [5.998, 8.483, 10.965], [6.021, 9.913, 8.975], [3.996, 5.65, 12.963], [3.996, 7.071, 14.961], [5.998, 8.483, 14.962], [5.994, 9.89, 12.963], [0.009, 0.009, 16.984], [0.015, 1.432, 19.002], [1.991, 2.862, 19.003], [1.984, 4.256, 16.995], [0.094, 0.096, 21.061], [0.019, 1.428, 23.128], [1.906, 2.946, 23.118], [1.984, 4.26, 21.043], [0.015, 5.661, 16.991], [0.02, 7.023, 19.005], [1.982, 8.458, 19.014], [1.979, 9.85, 16.993], [0.001, 5.682, 21.049], [0.019, 7.027, 23.122], [1.998, 8.48, 23.113], [1.969, 9.842, 21.047], [3.993, 11.225, 17.073], [3.981, 1.443, 18.991], [6.002, 2.841, 19.019], [6.009, 4.257, 16.995], [3.888, 0.011, 20.953], [3.986, 1.424, 23.122], [6.093, 2.924, 23.105], [6.01, 4.259, 21.043], [3.981, 5.638, 16.977], [3.975, 7.024, 19.005], [6.007, 8.376, 18.925], [6.017, 9.857, 16.996], [3.997, 5.66, 21.063], [3.976, 7.025, 23.123], [5.992, 8.399, 23.207], [6.009, 9.853, 21.052], [0.009, 0.009, 25.157], [0.015, 1.432, 27.175], [1.991, 2.862, 27.176], [1.984, 4.256, 25.168], [0.094, 0.096, 29.234], [0.019, 1.428, 31.3], [1.906, 2.946, 31.291], [1.984, 4.26, 29.215], [0.015, 5.661, 25.163], [0.02, 7.023, 27.177], [1.982, 8.458, 27.187], [1.979, 9.85, 25.165], [0.001, 5.682, 29.221], [0.019, 7.027, 31.295], [1.998, 8.48, 31.285], [1.969, 9.842, 29.22], [3.993, 11.225, 25.246], [3.981, 1.443, 27.164], [6.002, 2.841, 27.192], [6.009, 4.257, 25.168], [3.888, 0.011, 29.126], [3.986, 1.424, 31.294], [6.093, 2.924, 31.278], [6.01, 4.259, 29.216], [3.981, 5.638, 25.15], [3.975, 7.024, 27.177], [6.007, 8.376, 27.098], [6.017, 9.857, 25.168], [3.997, 5.66, 29.236], [3.976, 7.025, 31.295], [5.992, 8.399, 31.38], [6.009, 9.853, 29.225]]}, "superlattice_after_relaxing": {"cell_A": [[7.992, 0.0, 0.0], [0.0, 11.302, 0.0], [0.0, 0.0, 32.3]], "symbols": ["Si", "Ge", "Ge", "Ge", "Ge", "Ge", "Ge", "Ge", "Ge", "Ge", "Ge", "Ge", "Ge", "Ge", "Ge", "Ge", "Ge", "Ge", "Ge", "Ge", "Ge", "Ge", "Ge", "Ge", "Ge", "Ge", "Ge", "Ge", "Ge", "Ge", "Ge", "Ge", "Si", "Ge", "Ge", "Ge", "Ge", "Ge", "Ge", "Ge", "Ge", "Ge", "Ge", "Ge", "Ge", "Ge", "Ge", "Ge", "Ge", "Ge", "Ge", "Ge", "Ge", "Ge", "Ge", "Ge", "Ge", "Ge", "Ge", "Ge", "Ge", "Ge", "Ge", "Ge", "Al", "As", "Al", "As", "Al", "As", "Al", "As", "Al", "As", "Al", "As", "Al", "As", "Al", "As", "Al", "As", "Al", "As", "Al", "Sb", "Al", "As", "Al", "As", "Al", "As", "Al", "As", "Al", "Sb", "Al", "As", "Al", "As", "Al", "As", "Al", "As", "Al", "As", "Al", "As", "Al", "As", "Al", "As", "Al", "As", "Al", "As", "Al", "Sb", "Al", "As", "Al", "As", "Al", "As", "Al", "As", "Al", "Sb"], "positions_A": [[7.997, 11.34, 1.007], [-0.001, 1.478, 2.944], [1.994, 2.902, 2.991], [1.975, 4.301, 0.992], [0.0, 11.39, 4.977], [7.993, 1.478, 7.005], [1.994, 2.908, 7.005], [1.999, 4.307, 4.996], [0.007, 5.716, 1.077], [7.99, 7.177, 3.027], [1.989, 8.579, 3.001], [1.951, 9.919, 0.956], [7.994, 5.721, 4.991], [0.002, 7.146, 6.984], [1.994, 8.569, 6.998], [2.002, 9.982, 5.001], [3.998, 11.249, 1.125], [4.001, 1.498, 3.01], [6.001, 2.913, 2.973], [6.019, 4.298, 0.953], [3.997, 11.399, 5.013], [3.996, 1.504, 7.005], [5.999, 2.907, 7.001], [5.996, 4.309, 4.99], [3.991, 5.672, 1.034], [4.001, 7.176, 2.976], [6.007, 8.587, 3.037], [6.048, 9.917, 0.998], [3.997, 5.735, 4.971], [3.996, 7.154, 6.98], [6.0, 8.566, 7.01], [5.992, 9.985, 5.026], [7.992, 11.388, 8.973], [0.001, 1.472, 10.942], [1.992, 2.904, 10.987], [1.997, 4.327, 8.995], [-0.001, 11.396, 12.969], [7.988, 1.426, 15.021], [1.999, 2.827, 14.925], [1.996, 4.327, 12.984], [0.001, 5.739, 8.984], [7.993, 7.146, 10.98], [1.992, 8.567, 10.993], [1.969, 9.996, 8.995], [7.993, 5.746, 12.981], [-0.006, 7.088, 15.021], [1.997, 8.493, 14.946], [1.997, 9.982, 12.995], [3.997, 11.384, 8.989], [3.995, 1.499, 10.977], [6.0, 2.903, 10.991], [5.995, 4.326, 8.995], [3.996, 11.395, 12.97], [3.999, 1.425, 15.008], [5.992, 2.841, 14.943], [5.996, 4.33, 12.991], [3.995, 5.738, 8.977], [3.995, 7.157, 10.969], [6.0, 8.565, 10.984], [6.024, 9.996, 8.997], [3.994, 5.747, 12.973], [4.0, 7.085, 15.023], [5.993, 8.502, 14.913], [5.994, 9.985, 12.973], [0.002, -0.041, 17.01], [0.019, 1.357, 19.041], [1.992, 2.786, 19.005], [1.998, 4.176, 16.982], [0.094, 0.014, 21.079], [0.017, 1.347, 23.136], [1.907, 2.861, 23.101], [1.981, 4.189, 21.037], [0.004, 5.583, 16.969], [0.022, 6.933, 18.998], [1.988, 8.374, 19.009], [1.999, 9.832, 17.026], [-0.001, 5.612, 21.052], [0.018, 6.953, 23.12], [1.998, 8.399, 23.1], [1.965, 9.758, 21.039], [3.994, 11.263, 16.979], [3.976, 1.368, 18.986], [5.998, 2.749, 19.041], [5.991, 4.171, 17.024], [3.886, -0.08, 20.931], [3.986, 1.337, 23.1], [6.092, 2.84, 23.091], [6.011, 4.187, 21.044], [3.989, 5.594, 16.989], [3.971, 6.936, 19.037], [6.0, 8.282, 18.883], [5.992, 9.828, 16.984], [3.996, 5.58, 21.083], [3.976, 6.95, 23.128], [5.991, 8.323, 23.181], [6.012, 9.767, 21.012], [0.007, -0.073, 25.155], [0.014, 1.351, 27.169], [1.991, 2.777, 27.143], [1.983, 4.176, 25.144], [0.094, -0.001, 29.217], [0.024, 1.356, 31.283], [1.893, 2.921, 31.279], [1.983, 4.173, 29.171], [0.013, 5.579, 25.151], [0.019, 6.944, 27.163], [1.983, 8.374, 27.149], [1.979, 9.773, 25.142], [0.001, 5.591, 29.2], [0.02, 6.982, 31.255], [1.993, 8.453, 31.26], [1.97, 9.76, 29.166], [3.992, 11.145, 25.23], [3.982, 1.361, 27.151], [6.001, 2.757, 27.155], [6.008, 4.176, 25.143], [3.886, -0.074, 29.113], [3.983, 1.397, 31.263], [6.107, 2.884, 31.246], [6.01, 4.174, 29.163], [3.982, 5.556, 25.143], [3.976, 6.943, 27.166], [6.005, 8.296, 27.071], [6.015, 9.778, 25.144], [3.996, 5.572, 29.217], [3.977, 6.991, 31.25], [5.999, 8.36, 31.392], [6.005, 9.767, 29.2]]}, "run_times": ["r²SCAN+rVV10 relaxation of a strained layer in VASP, 2 runs (32 atoms): 1,101 to 2,545 s each on 16 vCPUs (AMD EPYC).", "r²SCAN and HSE06 levels of a strained layer in VASP, 2 runs (32 atoms): 493 to 3,695 s each on 16 vCPUs (AMD EPYC).", "r²SCAN levels of a strained layer, without and with spin–orbit coupling, in VASP, 2 runs (32 atoms): 270 to 859 s each on 16 vCPUs (Intel Xeon).", "r²SCAN relaxation of the superlattice in VASP (128 atoms): 1,809 s on 60 vCPUs (AMD EPYC)."]}